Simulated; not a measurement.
{"formula": "Mg2MoIr5B2", "space_group": "P4/mbm", "property": "orbital make-up of the electronic states", "method": {"name": "r²SCAN, with Löwdin's projections of the states", "program": "our DFT code", "known_error": "In our tests on 61 crystals, our DFT code and VASP agreed within 0.05 eV on a centre and 1 point on a share nine times in ten, but another choice of orbitals often changes a share by 10 to 60% of itself, and typically moves a centre by 0.1 eV, or by 0.3 for an early metal's d and 0.7 for a metal's p."}, "notes": ["Our DFT code projects the states on free atoms' orbitals, made orthogonal by Löwdin's method, and our own script averages over energy, so counts and shares are approximate.", "A shell's centre is the mean energy of the middle 80% of its filled states, over all its element's atoms, and its marks are the means around their 10% and 90% points. Its count includes its share of the bonds, so a formally empty shell has one too.", "Energies are from the Fermi level, and states are counted down to −12 eV, or −17 for Mo 4d and B 2p. A shell may have gaps between its marks, so its centre is a mean and needn't be a level. Weight in a distant band can pull a mark far out, and the centre too.", "Densities of states are of both spins, and are converged to about 5%, except beside narrow peaks and in dips. Those at the Fermi level are averaged over about 0.1 eV, so beside a steep edge they take in its tail.", "The rest of the states lies in shells that aren't named, such as most elements' outer s, or in no orbital, as between the atoms. Most metals' empty p shells aren't projected on, so their neighbours' counts and shares take in part of that weight.", "These states are calculated without spin–orbit coupling, which would split Ir 5d."], "values": {"filled_shells": {"Mo 4d": {"electrons_per_atom": 5.1, "centre_eV": -3.48, "lower_mark_eV": -5.8, "upper_mark_eV": -0.7}, "Ir 5d": {"electrons_per_atom": 8.0, "centre_eV": -3.68, "lower_mark_eV": -6.6, "upper_mark_eV": -1.4}, "B 2p": {"electrons_per_atom": 2.7, "centre_eV": -5.63, "lower_mark_eV": -8.1, "upper_mark_eV": -1.7}}, "states_at_the_fermi_level_per_eV_per_atom": 0.22, "mean_states_per_eV_per_atom_in_ranges_from_the_fermi_level": {"−1.5 to 0 eV": 0.45, "−0.3 to 0 eV": 0.23, "0 to 0.3 eV": 0.19, "0 to 1.5 eV": 0.52}, "shares_at_the_fermi_level_percent": {"Ir 5d": 45, "Mo 4d": 32, "B 2p": 7, "the rest": 16}, "states_at_the_fermi_level_per_eV_per_atom_of_its_element": {"Mo 4d": 0.68, "Ir 5d": 0.19, "B 2p": 0.079}}, "structure": {"cell": {"a": 9.6, "c": 2.901}, "sites": [["Mg", "4g", 0.1778, 0.6778, 0], ["Mo", "2a", 0, 0, 0], ["Ir", "2c", 0, 0.5, 0.5], ["Ir", "8j", 0.0714, 0.2208, 0.5], ["B", "4g", 0.3786, 0.8786, 0]], "relaxed_in": "r²SCAN", "starting_structure": "a calculated one from the Alexandria database"}, "ground_state": {"method": "r²SCAN", "program": "our DFT code", "energy_above_hull_meV_per_atom": 39, "magnetic_order": "none"}, "notes_on_the_results": {"notes": ["Within 1.5 eV of the Fermi level the density of states, per eV and atom and averaged over about 0.1 eV, is highest (0.82) at the lower end of that range. Within 1.5 eV of the Fermi level it is lowest (0.18) at +0.30 eV."]}, "run_times": {"this_property": ["Our DFT code, r²SCAN single point with density of states (20 atoms, 192 k-points, 1,127-point k-mesh for the density of states): 20 s on 16 vCPUs (AMD EPYC)."]}}